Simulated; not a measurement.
{"formula": "NiPdAs", "space_group": "P4/nmm", "property": "electric field gradients and quadrupole couplings", "method": {"name": "r²SCAN", "program": "our DFT code", "known_error": "In our tests on 74 crystals, 83 quadrupole couplings of various elements lay typically 10% from the measured ones, and within 25% four times in five, though small ones can be far off."}, "notes": ["The gradients are for atoms at rest. Vzz is the tensor's principal value of largest size. A coupling is the size of eQVzz/h, for the isotope's tabulated quadrupole moment Q (Stone, IAEA, INDC(NDS)-0833, 2021).", "The gradient at Ni is less sure than the known error says. In our repeats of gradients over 0.3 × 10²¹ V/m² that passed our other checks, our DFT code's and VASP's sizes differed by over a quarter at 17 of 48 sites of Ni and 12 of 44 of Ir, against 4% of all others."], "caution": "Some of these results are doubtful; see the notes after them.", "structure": {"origin_choice": 2, "cell": {"a": 3.729, "c": 6.072}, "sites": [["Ni", "2a", 0.75, 0.25, 0], ["Pd", "2c", 0.25, 0.25, 0.3559], ["As", "2c", 0.25, 0.25, 0.7598]], "relaxed_in": "r²SCAN", "starting_structure": "a calculated one from the Alexandria database"}, "values": {"sites": {"Ni": {"Vzz_1e21_V_per_m2": 0.68, "asymmetry": 0.0, "isotope": "61Ni", "quadrupole_coupling_size_MHz": 2.68, "highest_NQR_line_MHz": 1.34}, "Pd": {"Vzz_1e21_V_per_m2": null}, "As": {"Vzz_1e21_V_per_m2": -4.83, "asymmetry": 0.0, "Vzz_axis": "along c (towards a neighbouring Pd)", "isotope": "75As", "quadrupole_coupling_size_MHz": 36.3, "highest_NQR_line_MHz": 18.2}}}, "ground_state": {"method": "r²SCAN", "program": "our DFT code", "energy_above_hull_meV_per_atom": 26, "magnetic_order": "none"}, "notes_on_the_results": {"notes": ["In 10²¹ V/m², Vzz comes out as −1.67 (asymmetry 0.00) at Pd. That isn't given as a value, since it's what is left of large parts that cancel, on which our codes have disagreed.", "By Löwdin's projections, As's p orbital along the axis of Vzz holds 1.27 electrons, and the two across it 1.22 each on average. These counts move charge from anions to cations, so they compare only between sites with like neighbours, and to about 0.03 electron. In our tests an imbalance of under 0.2 electron followed the gradient poorly.", "At Ni, a coarser mesh of k-points may change the gradient by up to a quarter, or by 0.04 × 10²¹ V/m² where it is small.", "The remaining notes are on the crystal's structure and ground state.", "The crystal lies 26 meV per atom above another structure of this formula, one built by analogy with a form of NiPdTe, in space group Pnma."]}, "run_times": {"this_property": ["Our DFT code, r²SCAN single point with electric field gradients (6 atoms, 4,608 k-points): 12 s on 16 vCPUs (Intel Xeon).", "Our DFT code, r²SCAN single point with electric field gradients (6 atoms, 2,268 k-points): 26 s on 4 vCPUs (Intel Xeon).", "Our DFT code, r²SCAN single point (6 atoms, 1,000 k-points): 19 s on 4 vCPUs (Intel Xeon).", "Together these used 6.2 vCPU-minutes."]}}